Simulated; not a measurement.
{"formula": "P2O5", "space_group": "Fdd2", "property": "point defect", "of": {"defect": "interstitial Li"}, "method": {"name": "HSE06 supercell at one k-point, with the atoms held where r²SCAN left them after a search in PBEsol, and corrected for its size", "program": "VASP 6.6.1, with our DFT code for the band gap and the permittivities, and pydefect 0.10.1 for the correction", "known_error": "This sort of defect wasn't checked systematically, but donors' levels deeper than 0.1 eV were 0.3 eV from measured ones on average, and anion vacancies' 0.5 eV."}, "notes": ["Charges from +1 to −1 were calculated, in a supercell of 84 atoms whose images lie 10.6 Å apart. There, at one mean-value k-point, away from Γ, VASP relaxed nine defect structures with PBEsol, and then, with r²SCAN, the best at each charge that the defect held. A relaxation stops, often at its first step in the second functional, once it is predicted to gain under 4 meV more in the first or 8 meV in the second, and that gain is counted. One that runs out of steps may have up to 50 meV left. The size correction (after Kumagai and Oba) uses a static permittivity of 3.5 to 5.6 by axis.", "Only its likeliest places were calculated, so a lower one may have been missed. Only the nearest neighbours are listed, so longer bonds may be left out.", "The remaining notes are on the crystal's structure and ground state.", "A real form can lie above another if it is made at high pressure or temperature. DFT can also misrank two forms, as r²SCAN puts rutile above anatase, and hcp Co above bcc.", "The gap in r²SCAN is typically 20 to 30% too narrow, by our tests."], "caution": "Some of these results are doubtful; see the notes after them.", "structure": {"cell": {"a": 8.137, "b": 16.367, "c": 5.32}, "sites": [["P", "16b", 0.0802, 0.0753, 0], ["O", "8a", 0, 0, 0.1431], ["O", "16b", 0.0709, 0.3637, 0.4746], ["O", "16b", 0.0842, 0.3062, 0.0188]], "relaxed_in": "r²SCAN", "starting_structure": "a measured one from the Crystallography Open Database"}, "values": {"host_band_gap_eV": 7.62, "stable_charges": [1], "further_charges_may_be_stable": true, "transition_levels": []}, "ground_state": {"method": "r²SCAN", "program": "our DFT code", "energy_above_hull_meV_per_atom": 7, "magnetic_order": "none"}, "notes_on_the_results": {"notes": ["VASP then ran HSE06 on three of the defect's structures and on the perfect cell, with the atoms held. Those are the states that were stable in r²SCAN or might become so, and the hybrid hasn't tested any other charge. The valence-band top is the perfect cell's highest level, moved by r²SCAN's step from its k-point to the true top, and the gap of 7.6 eV is HSE06's by our DFT code.", "The study in r²SCAN has these doubts. A charge more negative than 0 would be unusual for this defect, and isn't counted. Whether a charge more negative than +1 is stable isn't known, since that turns on an energy that this method can't give. The hybrid ran only on its structures, so a level beside a charge of −1 isn't settled here either.", "As the Fermi level rises through the gap, the defect's charge seems to go from +1 to −1. (+1/−1) isn't settled, and came out 5.11 eV above the valence-band top and 2.51 eV below the conduction-band bottom. It takes more than one electron at once (negative U), and there the charge 0 lies 0.75 eV higher.", "Counting from the valence-band top, the study from r²SCAN's energies, in the same gap, has (+1/−1) at 5.03 eV. Not all of that study's levels are settled.", "At a charge of +1, it has 4 O at 1.98 to 2.13 Å. At a charge of −1, it has 4 O at 1.81 to 2.05 Å, and one O atom has moved 1.2 Å away from it.", "At a charge of −1 at least one starting structure didn't settle, or rearranged the whole cell, and is left out. At a charge of −1 the defect has more electrons than its kind usually holds. The extra electrons may be trapped on the host's atoms beside it, and no run shows whether they would be lower if trapped far away.", "HSE06 often makes so wide a gap too narrow, by a few tenths of an eV or, in the widest, by over 2 eV, so levels may lie further from one edge or both than is given, and one just inside the true gap may be missed.", "The remaining notes are on the crystal's structure and ground state.", "The crystal lies 7 meV per atom above another structure of this formula, a measured one (COD 2003536) in space group Pnma, whose strongest bonds, judged by their lengths, form layers."]}, "run_times": {"this_property": ["Our DFT code, r²SCAN single point (14 atoms, 48 k-points): 12 s on 4 vCPUs (AMD EPYC).", "Our DFT code, HSE06 single point with band energies (14 atoms, 32 k-points, bands at 1 k-point): 31 s on 16 vCPUs (AMD EPYC).", "Our DFT code, r²SCAN single point with band energies (14 atoms, 96 k-points, bands at 4 k-points): 17 s on 4 vCPUs (AMD EPYC).", "Our DFT code, r²SCAN DFPT Γ-point phonons, permittivity and Born charges with their ground state (14 atoms, 48 k-points, further k-points of its own for the field's response): 18 s on 16 vCPUs (AMD EPYC).", "pydefect, finite-size charge corrections, 11 runs: 2 to 3 s each on 4 vCPUs, summing to 28 s.", "Its runs, timed or not, include those on the perfect crystal, and the semilocal search for the defect's structures."]}}